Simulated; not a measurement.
{"subject": "Segregation of N as an interstitial to the coincidence interface of tetragonal MoSi2(110) with two sheets of graphene", "series": ["Guests as interstitials at the coincidence interface of tetragonal MoSi2(110) with two sheets of graphene, in which the guest changes", "N as an interstitial at the interfaces of MoSi2 (C11b), in which the other material or the faces that meet changes"], "method": "Plane-wave PAW r²SCAN+rVV10, at a cutoff of 510 eV, with no spin–orbit coupling, zero-point energy or entropy. The periodic cell has 124 sites and one guest for every 0.71 nm² of the interface, 9.0 Å from its images. Its size is fixed, and its second interface, whose atoms are held, is 14.6 Å away across the MoSi2. The learned potential PET-MAD proposed forms at the interface from 66 starts. r²SCAN+rVV10 relaxed 9 of those forms, mostly the likeliest to be lowest. The perfect crystal, in a cell of 81 sites, was searched likewise. Throughout, the perfect crystal included, the guest is an added atom. It may prefer another sort of site, which isn't compared here. A guest beside a vacancy wasn't tried, and a large one may lie lower there. Nor was it tried on the sites of the C or inside that, where it may lie lower. Relaxations ran to 0.015 eV/Å, looser than the program's default, on 6 k-points with a Gaussian smearing of 0.25 eV. Each energy is a single point on 36 k-points, at a smearing of 0.15 eV, with a search for lower electronic states, extrapolated to no smearing. In those the program solves a few k-points and interpolates to the rest, which isn't its default, and the search's trials take a coarser mesh. The other cells' meshes are about as dense. The other methods are such single points on r²SCAN+rVV10's lowest structures, scaled to their own volume of MoSi2: rev-vdW-DF2 (480 eV, lengths × 1.0065) and RPBE+D4 (480 eV, lengths × 0.9919). Neighbours are an element's atoms up to 1.25 times as far as its nearest. A segregation energy is a form's energy less that of the guest's lowest form in the perfect crystal, so a negative one means that the interface binds it. The perfect crystal's lowest form was also relaxed in r²SCAN in a cell of 432 sites. That changes its lowest energy by -0.02 eV in r²SCAN, -0.03 eV in RPBE and -0.03 eV in rev-vdW-DF2, and the segregation energies count from there. r²SCAN+rVV10 takes r²SCAN's change. RPBE+D4 takes RPBE's change. Whether the guest would dissolve or precipitate isn't tested.", "known_errors": "In our tests on 6 cases at interfaces, twice the area moved the lowest segregation energy by 0.04 eV on average (8% of the mean size, and at most 0.11 eV), and the change in the work of separation by 0.07 eV on average (8% of the mean size, and at most 0.18 eV). Harder searches on other potentials found a form over 0.05 eV lower, in the bulk or at the interface, in none of 20 random cases, and on the faces in 4 of 20. None of those tests had a compound wire or SiO2. An added guest in a conducting compound has many forms. In MoSi2 and WSi2 a defect's energy can converge slowly with the cell's size. So a weak binding's sign may differ at a lower coverage. ", "lab_check": "Too few measurements could be compared to pass or fail our segregation energies at interfaces. Against the only one, a loosely measured enthalpy at Al's interface with Al₂O₃, r²SCAN bound the guest too weakly, by 57% of the measured size.", "clean_interface": {"method": "r²SCAN+rVV10", "surface_cells_of_wire_and_partner": [4, 13], "angle_between_their_shortest_lattice_vectors_deg": 13.9, "wire_strain_percent": 0, "partner_principal_strains_percent": [2.1, 1.8], "wire_thickness_A": 14.6, "partner_thickness_A": 6.7, "wire_atoms_in_a_full_layer": 12, "wire_atoms_added_at_the_interface": 0, "wires_outer_layers": [{"atoms": 12, "spacing_from_the_partners_first_layer_A": 3.38}], "pairs_across_the_interface": {"Mo-C": {"shortest_A": 3.4}, "Si-C": {"shortest_A": 3.37}}, "work_of_separation_J_m2": 0.48, "work_of_parting_one_layer_within_the_wire_J_m2": 4.67, "found_by": "learned potentials' searches over translations and the number of the wire's formula units, with the lowest forms relaxed in r²SCAN+rVV10. The orientation and termination were chosen, and the interface was kept sharp."}, "in_the_perfect_crystal": [{"form": "interstitial", "r²SCAN+rVV10": {"nearest_site_of_the_clean_cell_A": 1.64, "guest_to_neighbours_A": {"Si": [1.75, 1.75], "Mo": [2.04, 2.04]}, "guest_Voronoi_volume_A3": 8.5, "largest_move_of_the_host_A": 0.2, "guest_Bader_charge_e": -2.16, "guest_Hirshfeld_moment_muB": 0.0}, "rev-vdW-DF2": {"guest_Hirshfeld_moment_muB": 0.0}, "RPBE+D4": {"guest_Hirshfeld_moment_muB": 0.0}}, {"form": "interstitial", "r²SCAN+rVV10": {"nearest_site_of_the_clean_cell_A": 1.41, "guest_to_neighbours_A": {"Si": [1.72, 1.72], "Mo": [1.97, 2.34, 2.34]}, "guest_Voronoi_volume_A3": 9.5, "largest_move_of_the_host_A": 0.39, "guest_Bader_charge_e": -2.12, "guest_Hirshfeld_moment_muB": 0.0, "above_the_lowest_eV": 0.51}}], "at_the_interface": [{"form": "interstitial, 0.9 Å from the plane", "such_places_per_nm2": 1.42, "r²SCAN+rVV10": {"nearest_site_of_the_clean_cell_A": 1.53, "guest_to_neighbours_A": {"Si": [1.73, 1.73], "Mo": [2.38, 2.39]}, "guest_Voronoi_volume_A3": 12.5, "largest_move_of_the_host_A": 0.23, "guest_Bader_charge_e": -2.1, "guest_Hirshfeld_moment_muB": 0.0, "segregation_energy_eV": -4.47}, "rev-vdW-DF2": {"guest_Hirshfeld_moment_muB": 0.0}, "RPBE+D4": {"guest_Hirshfeld_moment_muB": 0.0}}, {"form": "interstitial, 0.9 Å from the plane", "such_places_per_nm2": 1.42, "r²SCAN+rVV10": {"nearest_site_of_the_clean_cell_A": 1.52, "guest_to_neighbours_A": {"Si": [1.72, 1.72]}, "guest_Voronoi_volume_A3": 12.3, "largest_move_of_the_host_A": 0.23, "guest_Bader_charge_e": -2.11, "guest_Hirshfeld_moment_muB": 0.0, "segregation_energy_eV": -4.45}}, {"form": "interstitial, 0.9 Å from the plane", "such_places_per_nm2": 1.42, "r²SCAN+rVV10": {"nearest_site_of_the_clean_cell_A": 1.53, "guest_to_neighbours_A": {"Si": [1.73, 1.73]}, "guest_Voronoi_volume_A3": 12.6, "largest_move_of_the_host_A": 0.23, "guest_Bader_charge_e": -2.1, "guest_Hirshfeld_moment_muB": 0.0, "segregation_energy_eV": -4.44}}, {"form": "interstitial, 0.9 Å from the plane", "such_places_per_nm2": 1.42, "r²SCAN+rVV10": {"nearest_site_of_the_clean_cell_A": 1.52, "guest_to_neighbours_A": {"Si": [1.72, 1.73], "Mo": [2.38, 2.38]}, "guest_Voronoi_volume_A3": 12.4, "largest_move_of_the_host_A": 0.23, "guest_Bader_charge_e": -2.11, "guest_Hirshfeld_moment_muB": 0.0, "segregation_energy_eV": -4.44}}, {"form": "interstitial, 0.9 Å from the plane", "such_places_per_nm2": 1.42, "r²SCAN+rVV10": {"nearest_site_of_the_clean_cell_A": 1.51, "guest_to_neighbours_A": {"Si": [1.73, 1.73], "Mo": [2.37, 2.39]}, "guest_Voronoi_volume_A3": 12.6, "largest_move_of_the_host_A": 0.24, "guest_Bader_charge_e": -2.1, "guest_Hirshfeld_moment_muB": 0.0, "segregation_energy_eV": -4.43}}, {"form": "interstitial, 0.9 Å from the plane", "such_places_per_nm2": 1.42, "r²SCAN+rVV10": {"nearest_site_of_the_clean_cell_A": 1.51, "guest_to_neighbours_A": {"Si": [1.73, 1.73], "Mo": [2.37, 2.39]}, "guest_Voronoi_volume_A3": 12.5, "largest_move_of_the_host_A": 0.24, "guest_Bader_charge_e": -2.1, "guest_Hirshfeld_moment_muB": 0.0, "segregation_energy_eV": -4.43}}], "lowest_form": {"segregation_energy_eV": {"r²SCAN+rVV10": -4.47, "rev-vdW-DF2": -3.82, "RPBE+D4": -4.12}, "agreement": "The methods agree on the sign. In r²SCAN+rVV10, rev-vdW-DF2 and RPBE+D4 the interface binds the guest. They span 0.65 eV, or 15% of the largest."}, "cohesion": {"method": "The cell is parted between its two materials by 13 Å of vacuum, with a dipole correction, and relaxed. The change in the work of separation is the guest's energy on the faces less that in its lowest form at the interface (Rice and Wang's measure), so a positive one strengthens it and a negative one embrittles it. This is ideal brittle parting, with no plasticity, and it matters only as far as the guest gathers there. r²SCAN+rVV10 relaxed 3 of the potential's forms on the faces. The two materials stay joined at the cell's second interface.", "lab_check": "This sort missed its lab check, of the sign of a guest's effect on adhesion. With the guest in the lowest form that counted on either face, r²SCAN (in some cases r²SCAN+rVV10) had the right sign in 12 of 13 cases where it lowers a measured adhesion, and in 6 of 11 where it raises one (3 of 11 before we found values on oxides' faces unsound, and stopped counting them). With the guest kept on the wire's face those were 9 of 13 and 9 of 11. Most of the measurements are loose, and a bare face can be far more reactive than a real one.", "with_the_guest_on_the_face_of_the_wire": {"form": "added, 0.8 Å beyond the outermost plane of the face of MoSi2", "r²SCAN+rVV10": {"guest_to_neighbours_A": {"Si": [1.73, 1.73]}, "largest_move_of_the_host_A": 0.22, "guest_Bader_charge_e": -2.1, "guest_Hirshfeld_moment_muB": 0.0, "change_in_work_function_eV": 0.28, "segregation_energy_eV": -4.65}, "rev-vdW-DF2": {"guest_Hirshfeld_moment_muB": 0.0}, "RPBE+D4": {"guest_Hirshfeld_moment_muB": 0.0}, "change_in_work_of_separation_eV_per_guest": {"r²SCAN+rVV10": -0.18, "rev-vdW-DF2": -0.17, "RPBE+D4": -0.24}, "at_this_coverage": {"r²SCAN+rVV10": {"J_m2": -0.04, "percent_of_the_clean_work": -8.5}}, "agreement": "The methods agree on the sign. In r²SCAN+rVV10, rev-vdW-DF2 and RPBE+D4 it lowers the work of separation of the interface. They span 0.07 eV, or 29% of the largest."}, "with_the_guest_on_the_face_of_the_other_material": {"form": "added, 1.5 Å beyond the outermost plane of the face of C", "r²SCAN+rVV10": {"guest_to_neighbours_A": {"C": [1.45, 1.46]}, "largest_move_of_the_host_A": 0.34, "guest_Bader_charge_e": -0.6, "guest_Hirshfeld_moment_muB": 0.68, "change_in_work_function_eV": 0.67, "segregation_energy_eV": 1.16}, "rev-vdW-DF2": {"guest_Hirshfeld_moment_muB": 0.51}, "RPBE+D4": {"guest_Hirshfeld_moment_muB": 0.51}, "change_in_work_of_separation_eV_per_guest": {"r²SCAN+rVV10": 5.63, "rev-vdW-DF2": 5.36, "RPBE+D4": 5.5}, "at_this_coverage": {"r²SCAN+rVV10": {"J_m2": 1.28, "percent_of_the_clean_work": 266.3}}, "agreement": "The methods agree on the sign. In r²SCAN+rVV10, rev-vdW-DF2 and RPBE+D4 it raises the work of this parting, which isn't the easiest. They span 0.27 eV, or 5% of the largest."}}, "structure": {"about": "The lowest form at the interface, relaxed in r²SCAN+rVV10, in Å, from the guest outwards. The interface is normal to z.", "cell": [[9.019, 0.0, 0.0], [4.488, 7.823, 0.0], [0.143, -0.216, 21.327]], "atoms": "N 0.00 0.00 0.00; Si -1.32 0.80 -0.78; Si 1.32 -0.79 -0.78; Mo -1.09 -1.94 -0.85; Mo 1.10 1.95 -0.85; C -0.22 -0.61 2.73; C 0.82 0.39 2.72; C -1.61 -0.21 2.71; C 0.47 1.80 2.69; Si 0.00 -1.31 -3.01; Si 0.01 1.33 -3.01; C 0.13 -2.01 2.70; C 2.20 -0.01 2.70; Si -3.37 -0.61 -0.74; Si 3.38 0.63 -0.73; C -1.96 1.20 2.68; Si 1.13 -3.29 -0.77; Si -1.11 3.31 -0.76; C -0.92 2.20 2.68; Mo -2.25 0.02 -3.03; Mo 2.26 0.00 -3.03; C 1.52 -2.41 2.68; C -2.65 -1.21 2.67; C 2.55 -1.41 2.67; C -0.91 -3.01 2.67; C 1.50 2.80 2.66; C 3.24 1.00 2.67; C -2.30 -2.61 2.66; Si -2.23 -2.59 -3.00; C -3.35 1.60 2.65; Si 2.24 2.60 -3.00; Si 2.29 -2.60 -3.01; Si -2.28 2.62 -3.01; C 2.89 2.40 2.66; C -1.28 3.60 2.67; Si -3.34 -3.30 -0.80; Si 3.35 3.31 -0.80; C -4.04 -0.81 2.66; Mo 0.00 3.92 -3.05; C 1.87 -3.82 2.67; C 4.63 0.59 2.66; Si 1.14 -0.64 -5.27; Si -1.13 0.65 -5.27; Si -4.50 -1.30 -3.00; Si 4.51 1.32 -3.00; C -3.34 -3.62 2.66; Mo -1.12 -1.95 -5.28; Mo 1.13 1.96 -5.28; C 3.93 3.40 2.67; Mo -5.57 -1.97 -0.85; Mo 5.59 1.98 -0.85; C -5.08 -1.81 2.65; C 0.87 0.47 5.93; C -0.52 0.87 5.95; C 1.22 -0.93 5.94; C -1.56 -0.13 5.96; C 0.18 -1.94 5.94; C -1.21 -1.54 5.94; Si -3.37 -0.64 -5.28; Si 3.38 0.65 -5.28; C -4.73 -3.22 2.66; Si 1.13 -3.26 -5.28; Si -1.13 3.27 -5.28; C 1.91 1.47 5.92; C -0.87 2.27 5.95; Mo -3.38 1.96 -5.28; C 2.61 -1.34 5.94; C -2.95 0.27 5.95; C 5.32 3.00 2.65; Mo 4.50 3.92 -3.05; C 1.56 2.87 5.94; C 0.17 3.28 5.97; C -2.24 -2.54 5.94; C 0.53 -3.34 5.96; C 3.30 1.07 5.93; C -2.26 2.67 5.94; C 3.65 -0.34 5.93; C -3.30 1.67 5.93; Si -3.38 -3.26 -5.28; Si 3.38 3.27 -5.28; C 2.96 -2.74 5.94; C -3.98 -0.74 5.94; C -3.63 -2.14 5.94; C 1.92 -3.75 5.94; C -1.89 -3.94 5.94; C 4.34 2.07 5.93; Si 0.00 -1.30 -7.53; Si 0.00 1.31 -7.53; Mo -2.25 0.01 -7.53; Mo 2.26 0.01 -7.53; Mo -5.63 -1.95 -5.28; C 3.98 3.48 5.96; C -4.67 -3.14 5.95; Si -2.24 -2.60 -7.53; Si 2.24 2.61 -7.53; Si 2.27 -2.60 -7.53; Si -2.27 2.61 -7.53; Mo -0.01 3.92 -7.53; Si -4.51 -1.30 -7.53; Si 4.52 1.32 -7.53; Si 0.17 1.11 9.30; Si 0.12 -1.53 9.31; Mo -2.11 -0.20 9.35; Mo 4.50 3.92 -7.53; Mo 2.41 -0.21 9.36; Si -2.15 2.39 9.29; Si 1.15 -0.64 -9.81; Si -1.14 0.65 -9.81; Si 2.36 2.38 9.31; Si -2.08 -2.79 9.29; Si 2.44 -2.81 9.31; Mo -1.12 -1.95 -9.77; Mo 1.12 1.96 -9.77; Mo 0.14 3.70 9.35; Si 3.37 0.65 -9.80; Si -3.36 -0.63 -9.81; Si 1.12 -3.26 -9.81; Si -4.39 -1.53 9.31; Si -1.12 3.28 -9.81; Si 4.68 1.11 9.31; Mo -3.39 1.96 -9.77; Si -3.39 -3.26 -9.81; Si 3.39 3.28 -9.81; Mo 4.63 3.71 9.36; Mo -5.63 -1.95 -9.77"}, "run_times": ["r²SCAN+rVV10 stresses of the perfect crystal, for its lattice, in the DFT code (3 atoms): 45 s on 16 vCPUs (AMD EPYC).", "relaxations with the learned potential PET-MAD, which propose the guest's sites, 4 runs (81 to 124 atoms): 104 to 314 s each on 16 vCPUs (AMD EPYC, Intel Xeon).", "r²SCAN+rVV10 relaxation, 25 runs (81 to 125 atoms): 131 to 2,763 s each on 8 vCPUs (AMD EPYC, Intel Xeon).", "r²SCAN+rVV10 single point, with a search for lower electronic states, in the DFT code, 3 runs (81 to 82 atoms): 455 to 905 s each on 8 vCPUs (AMD EPYC, Intel Xeon).", "rev-vdW-DF2 stresses of the perfect crystal, for its lattice, in the DFT code (3 atoms): 36 s on 16 vCPUs (Intel Xeon).", "rev-vdW-DF2 single point, with a search for lower electronic states, in the DFT code, 6 runs (81 to 125 atoms): 142 to 806 s each on 8 vCPUs (AMD EPYC, Intel Xeon).", "RPBE+D4 stresses of the perfect crystal, for its lattice, in the DFT code (3 atoms): 41 s on 16 vCPUs (AMD EPYC).", "RPBE+D4 single point, with a search for lower electronic states, in the DFT code, 4 runs (81 to 125 atoms): 138 to 1,035 s each on 8 vCPUs (AMD EPYC, Intel Xeon).", "r²SCAN+rVV10 single point, with a search for lower electronic states, in the DFT code (124 atoms): 447 s on 16 vCPUs (Intel Xeon).", "r²SCAN+rVV10 single point, with a search for lower electronic states, in the DFT code, 10 runs (124 to 125 atoms): 29 to 63 s each on one H100.", "rev-vdW-DF2 single point, with a search for lower electronic states, in the DFT code, 5 runs (124 to 433 atoms): 25 to 55 s each on one H100.", "RPBE+D4 single point, with a search for lower electronic states, in the DFT code, 3 runs (124 to 125 atoms): 24 to 27 s each on one H100.", "r²SCAN relaxation (82 atoms): 100 s on 8 vCPUs (AMD EPYC).", "r²SCAN single point, with a search for lower electronic states, in the DFT code, 2 runs (81 to 82 atoms): 309 to 420 s each on 8 vCPUs (AMD EPYC).", "PBEsol stresses of the perfect crystal, for its lattice, in the DFT code (3 atoms): 20 s on 16 vCPUs (AMD EPYC).", "PBEsol single point, with a search for lower electronic states, in the DFT code, 2 runs (81 to 82 atoms): 178 to 192 s each on 8 vCPUs (AMD EPYC, Intel Xeon).", "RPBE stresses of the perfect crystal, for its lattice, in the DFT code (3 atoms): 19 s on 16 vCPUs (AMD EPYC).", "RPBE single point, with a search for lower electronic states, in the DFT code, 2 runs (81 to 82 atoms): 123 to 181 s each on 8 vCPUs (AMD EPYC).", "r²SCAN relaxation (433 atoms): 20 s on one H100.", "r²SCAN single point, with a search for lower electronic states, in the DFT code, 2 runs (432 to 433 atoms): 74 to 118 s each on one H100.", "PBEsol single point, with a search for lower electronic states, in the DFT code, 2 runs (432 to 433 atoms): 28 to 38 s each on one H100.", "RPBE single point, with a search for lower electronic states, in the DFT code, 2 runs (432 to 433 atoms): 32 to 40 s each on one H100."]}